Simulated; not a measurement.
{"formula": "Mg2SnSiAs4", "space_group": "I-4", "property": "surface energy and band edges", "of": {"face": "(1 1 0)", "terminations": ["MgSiAs2, with As at 1.95 Å beneath it as cut", "As, with MgSn at 0.16 Å beneath it as cut"]}, "method": {"name": "r²SCAN+rVV10 on a slab, with HSE06 for the band edges that are marked so", "program": "dft", "known_error": "In our tests on ten faces, ionisation energies were on average 0.4 eV off in HSE06 and 0.8 in r²SCAN, and up to 1.1 and 1.7 too low (MgO), and seven faces' affinities 0.3 and 0.4 eV off on average, and up to 0.9 and 1.2; the surface energy is untested."}, "notes": ["The band edges are the crystal's own, and leave out the face's states in the gap, which either side may hold.", "The cut breaks 4.2 Mg–As (2.59 to 2.63 Å), 2.1 Si–As (2.35 Å) and 2.1 Sn–As (2.61 Å) bonds per nm², for the two new faces together.", "The slab's two sides differ, so its energy and stress are their means, and any pair of numbers is in the order of the terminations.", "The slab is bare and stoichiometric. A learned potential (PET-OMat) chose its cut and starting positions, from which r²SCAN+rVV10 relaxed it, with its middle held. A reconstruction may have been missed.", "The values leave out spin–orbit coupling.", "The remaining notes are on the crystal's structure and ground state.", "The gap in r²SCAN+rVV10 is typically 20 to 30% too narrow, by our tests."], "structure": {"cell": {"a": 5.979, "c": 11.294}, "sites": [["Mg", "2a", 0, 0, 0], ["Mg", "2c", 0, 0.5, 0.25], ["Sn", "2b", 0, 0, 0.5], ["Si", "2d", 0, 0.5, 0.75], ["As", "8g", 0.2297, 0.268, 0.8665]], "relaxed_in": "r²SCAN+rVV10", "starting_structure": "a calculated one from the Open Quantum Materials Database", "slab": {"atoms": 40, "thickness_A": 21.1, "surface_cell": {"a": 7.05, "b": 7.05, "gamma": 106.4}}}, "values": {"mean_surface_energy_J_per_m2": 0.81, "ionisation_energy_eV": [5.49, 5.38], "electron_affinity_eV": [3.9, 3.78], "ionisation_energy_hse06_eV": [5.66, 5.52], "electron_affinity_hse06_eV": [3.76, 3.63], "empty_surface_states_below_conduction_bottom_eV": 0.55, "mean_tensile_surface_stress_averaged_over_directions_N_per_m": 0.7, "outer_atoms_move_out_from_slab_middle_A": [{"As": {"least": 0.14, "greatest": 0.38}, "Mg": -0.37, "Si": -0.47}, {"As": 0.27}]}, "ground_state": {"method": "r²SCAN+rVV10", "program": "dft", "energy_above_hull_meV_per_atom": 3, "magnetic_order": "none"}, "run_times": {"this_property": ["The learned potential PET-OMat, first guess at the structure, which DFT may not use (8 atoms): 11 s on 4 vCPUs (AMD EPYC).", "The learned potential PET-OMat, screening and relaxations of candidate slabs, 4 runs (at most 128 atoms): from 50 s (1 face) to 6.7 min (14 faces) on 16 vCPUs, summing to 10 min.", "r²SCAN+rVV10 single point, 31 runs: from 9 s (16 atoms, 40 k-points) to 5.0 min (64 atoms, 50 k-points, cell with vacuum) on 16 vCPUs (AMD EPYC), summing to 39 min.", "r²SCAN+rVV10 single point, 6 runs: from 9 s (8 atoms, 54 k-points) to 34 s (16 atoms, 40 k-points) on 4 vCPUs (AMD EPYC), summing to 2.0 min.", "r²SCAN+rVV10 relaxation in a fixed cell, 12 runs (cell with vacuum): from 26 s (24 atoms, 9 k-points, 7 steps) to 3.9 min (64 atoms, 21 k-points, 9 steps) on 16 vCPUs (AMD EPYC), summing to 22 min.", "r²SCAN+rVV10 single point with band energies, 3 runs (cell with vacuum): from 50 s (40 atoms, 9 k-points, bands at 20 k-points) to 3.4 min (64 atoms, 15 k-points, bands at 22 k-points) on 16 vCPUs (AMD EPYC), summing to 7.4 min.", "r²SCAN+rVV10 single point with band energies, 2 runs (8 atoms, bands at 1 k-point): 10 s (32 k-points) and 12 s (4×4×4 k-mesh) on 4 vCPUs (AMD EPYC).", "HSE06 single point with band energies (8 atoms, 4×4×4 k-mesh, bands at 3 k-points): 29 s on 16 vCPUs (AMD EPYC).", "HSE06 single point, 4 runs (cell with vacuum): from 5.9 min (24 atoms, 4 k-points) to 51 min (48 atoms, 6 k-points) on 16 vCPUs (AMD EPYC), summing to 99 min.", "HSE06 single point (48 atoms, 8 k-points, cell with vacuum): 56 min on 32 vCPUs (AMD EPYC).", "Together these used 77 vCPU-hours.", "These runs were for 6 cuts of its faces together."]}}